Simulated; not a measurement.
{"formula": "NdCu6O8Cl", "space_group": "Fm-3m", "property": "magnetic ground state among collinear orders", "method": {"name": "r²SCAN", "program": "our DFT code", "known_error": "On oxides and halides that come out as metals without a U in our tests, it told rightly whether a magnet has a net moment or is an antiferromagnet in 25 of 44, and gave moments to 32 of 38 that have no magnetic order. Its competing phases and elements may have used any of our builds. Put on one zero, their energies agreed within 0.13 meV per atom in nine of ten, but about one magnetic run in fifty ended in another state."}, "notes": ["The moments are spins alone, and a site's is that within a sphere whose radius is about 0.4 of its atom's shortest bond.", "The polarisation is averaged over about 0.1 eV.", "Nd is calculated as trivalent, with its 4f electrons held in the core, so their moment and levels are left out. Its PAW file is pslibrary's, regenerated with an added f projector that was set by agreement with VASP.", "Without a U, r²SCAN can turn an insulating oxide or halide with moments into a metal.", "r²SCAN can give a metal moments that are too large, or that the real one lacks, and can choose the wrong order."], "caution": "Some of these results are doubtful; see the notes after them.", "structure": {"cell": {"a": 9.276}, "sites": [["Nd", "4a", 0, 0, 0], ["Cu", "24d", 0, 0.25, 0.25], ["Cl", "4b", 0.5, 0.5, 0.5], ["O", "32f", 0.1474, 0.1474, 0.1474]], "relaxed_in": "r²SCAN", "starting_structure": "a calculated one, made by putting other elements into a structure from the Materials Project or the Crystallography Open Database and relaxing it with the learned potential PET-OMat"}, "values": {"magnetic_order_without_4f_moments": "ferrimagnetic", "kind_of_order_is_decided_in_this_method": true, "net_moment_without_4f_moments_μB_per_formula_unit": 2.0, "magnetisation_without_4f_moments_T": 0.12, "site_moments_without_4f_moments_μB": {"Cu": [0.39, -0.52], "O": [0.12, 0.01]}, "spin_polarisation_at_fermi_level_percent_without_4f_moments": 88, "whole_band_gap_of_the_insulating_spin_eV": 0.19, "list_of_orders": [{"order": "the ground state's order (spins opposed in 1/3 of the Cu–Cu pairs at 3.28 Å and 1/3 at 4.64 Å)", "energy_meV_per_magnetic_atom": -5.1}, {"order": "parallel spins", "energy_meV_per_magnetic_atom": 0}, {"order": "spins opposed in 2/3 of the Cu–Cu pairs at 3.28 Å and none at 4.64 Å", "energy_meV_per_magnetic_atom": 0.4}, {"order": "spins opposed in 2/3 of the Cu–Cu pairs at 3.28 Å and 1/3 at 4.64 Å", "energy_meV_per_magnetic_atom": 4.3}]}, "ground_state": {"method": "r²SCAN", "program": "our DFT code", "energy_above_hull_meV_per_atom": 27}, "notes_on_the_results": {"notes": ["By their coarse meshes of k-points, the list's energies can be several meV off.", "Spins are opposed in 1/3 of the Cu–Cu pairs at 3.28 Å and in 1/3 at 4.64 Å.", "This is the lowest state found from 12 collinear starts. The list's distances and energies, per Cu, are from rougher runs with fewer k-points, on the structure relaxed from parallel spins. With the two compared states relaxed and with the full k-points, this state lies 9.4 meV per Cu below parallel spins. The list leaves out further states, from +4.5 up.", "In its magnetic order, a distortion strains the crystal by up to 0.4% and shifts atoms by up to 0.03 Å, which is averaged out in the structure that is given. Before that averaging, 5/6 of Cu has 4 O (2 at 1.91 and 2 at 1.92 Å) and 1/6 has 4 O at 1.95 Å.", "It is a half-metal, with its gap in the minority spin. The polarisation's average reaches an edge of that gap, so the polarisation isn't a half-metal's 100% in the other spin, and the crystal may only be near one."]}}